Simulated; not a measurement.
{"formula": "YSc2Au2", "space_group": "P4/mbm", "property": "electric field gradients and quadrupole couplings", "method": {"name": "r²SCAN", "program": "dft", "known_error": "These runs use the DFT code's usual PAW data, as the ground state did."}, "notes": ["The gradients are for atoms at rest. Vzz is the tensor's principal value of largest size. A coupling is the size of eQVzz/h, for the isotope's tabulated quadrupole moment Q (Stone, IAEA, INDC(NDS)-0833, 2021).", "Spin–orbit coupling is left out, which can move the gradients at and beside Au. In our tests it moved some heavy elements' by next to nothing, and Bi's in Bi₂Se₃ by over half.", "The gradients are those of the magnetic state, whose order, uneven filling of the orbitals or slight distortion can give a site a gradient or an asymmetry that the structure's symmetry forbids. Where it makes a site's atoms differ, the largest is given. An NQR line leaves out the hyperfine field of that order, which would split it."], "caution": "Some of these results are doubtful; see the notes after them.", "structure": {"cell": {"a": 7.878, "c": 3.57}, "sites": [["Y", "2a", 0, 0, 0], ["Sc", "4h", 0.1597, 0.6597, 0.5], ["Au", "4g", 0.3663, 0.8663, 0]], "relaxed_in": "r²SCAN", "starting_structure": "a calculated one from the Alexandria database"}, "values": {"sites": {"Y": {"Vzz_1e21_V_per_m2": 9.11, "asymmetry": 0.0}, "Sc": {"Vzz_1e21_V_per_m2": 2.45, "asymmetry": 0.8, "isotope": "45Sc", "quadrupole_coupling_size_MHz": 13.1, "highest_NQR_line_MHz": 2.61}, "Au": {"Vzz_1e21_V_per_m2": 21.8, "asymmetry": 0.94, "Vzz_axis": "along c", "isotope": "197Au", "quadrupole_coupling_size_MHz": 288, "highest_NQR_line_MHz": 164}}}, "ground_state": {"method": "r²SCAN", "program": "dft", "energy_above_hull_meV_per_atom": 119, "magnetic_order": "ferromagnetic", "kind_of_order_is_decided_in_this_method": false}, "notes_on_the_results": {"notes": ["By Löwdin's projections in the DFT code, Au's d orbitals hold 9.57 electrons, and dxy + dx²−y² − (dxz + dyz)/2 − dz² is −0.04, with z along the axis of Vzz. These counts move charge from anions to cations, so they compare only between sites with like neighbours, and to about 0.03 electron. A positive imbalance makes Vzz more positive, but uneven p orbitals, which aren't counted, often outweigh it.", "The gradient at Au is less sure than the known error says. Those of linear gold(I) were 11 to 38% too small, and those of square-planar gold(III) up to 1.9 mm/s off, most of all where the measured one is near zero.", "At Y and Sc, a coarser mesh of k-points may change the gradient by up to a quarter, or by 0.04 × 10²¹ V/m² where it is small.", "Where the asymmetry is near 1, Vzz's sign and axis say little.", "The remaining notes are on the crystal's structure and ground state.", "The magnetic order is undecided, since the lowest states are too close to rank with confidence. DFT often gives a metal weak moments that the real one lacks, so this one's may not be real.", "We don't give the band gap with spin–orbit coupling, which is in doubt."]}, "run_times": {"this_property": ["r²SCAN single point with electric field gradients (10 atoms, 1,792 k-points, spin-polarised): 10 min on 4 vCPUs (Intel Xeon).", "r²SCAN single point with electric field gradients on a coarser k-mesh as a check (10 atoms, 882 k-points, spin-polarised): 2.9 min on 4 vCPUs (Intel Xeon).", "r²SCAN single point (10 atoms, 400 k-points, spin-polarised): 37 s on 16 vCPUs (AMD EPYC).", "Together these used 62 vCPU-minutes."]}}